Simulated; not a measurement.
{"formula": "Co2In2O7", "space_group": "I4_1/amd", "property": "infrared spectrum", "method": {"name": "r²SCAN+U (U = 2.3 eV on Co), from the harmonic vibrations at Γ and the Born charges, with those charges from Berry phases, and with the electronic permittivity in HSE06", "program": "dft", "known_error": "In our tests of r²SCAN on 200 measured infrared and Raman lines of 41 crystals, half of the frequencies were within 1.6% and nine in ten within 7%, soft ones worst, but no intensity was compared with a measurement; none of those tests was on a magnet."}, "notes": ["In our tests HSE06's electronic permittivity was 5% below the measured one in MnO, and 7 to 25% below PBEsol+U's in four oxides.", "Only a few kinds of bond are examined in naming a mode's motion, so it may also stretch others.", "The magnetic order has less symmetry than the atoms, and the modes are averaged over its domains, so any splitting that it causes is left out.", "The lines are at their harmonic, transverse frequencies. Stability away from Γ wasn't calculated. Intensities are areas, averaged over directions and for a mole of the formula as it's written. A relative one has the largest as 100, and is null where symmetry forbids the line. Brackets give the direction of the field that is absorbed. Only the main shares of the kinetic energy are given.", "The remaining notes are on the crystal's structure and ground state.", "In our tests on oxides, the gap in r²SCAN with a U missed measured ones by 0.5 eV on average, and was about as often too wide as too narrow.", "r²SCAN+U can choose the wrong magnetic order, or give one to a crystal that really has none.", "With a U, an order of the d orbitals can distort a crystal far more than it really does."], "structure": {"origin_choice": 2, "cell": {"a": 6.836, "c": 9.549}, "sites": [["Co", "8c", 0, 0, 0], ["In", "8d", 0, 0, 0.5], ["O", "4b", 0, 0.25, 0.375], ["O", "8e", 0, 0.25, 0.0822], ["O", "16g", 0.2034, 0.4534, 0.875]], "relaxed_in": "r²SCAN+U (U = 2.3 eV on Co)", "starting_structure": "a calculated one from the Materials Project"}, "values": {"infrared_active_lines": 18, "strongest_line_cm-1": 639, "its_intensity_km_per_mol": 2938, "total_intensity_km_per_mol": 8959, "highest_polar_longitudinal_frequency_cm-1": 724, "lines": [{"frequency_cm-1": 71, "symmetry": "B1u", "relative_intensity": null, "raman_active": false, "kinetic_energy": "In 100%"}, {"frequency_cm-1": 75, "symmetry": "Eu (⊥ c)", "relative_intensity": 0, "raman_active": false, "kinetic_energy": "In 99%"}, {"frequency_cm-1": 111, "symmetry": "A1u", "relative_intensity": null, "raman_active": false, "kinetic_energy": "In 93%"}, {"frequency_cm-1": 112, "symmetry": "B2u", "relative_intensity": null, "raman_active": false, "kinetic_energy": "In 89%"}, {"frequency_cm-1": 139, "symmetry": "Eu (⊥ c)", "relative_intensity": 20, "raman_active": false, "kinetic_energy": "In 60%, Co 26%"}, {"frequency_cm-1": 151, "symmetry": "A2u (∥ c)", "relative_intensity": 8, "raman_active": false, "kinetic_energy": "In 50%, Co 33%, O 17%"}, {"frequency_cm-1": 161, "symmetry": "Eu (⊥ c)", "relative_intensity": 0, "raman_active": false, "kinetic_energy": "In 74%"}, {"frequency_cm-1": 164, "symmetry": "A2u (∥ c)", "relative_intensity": 0, "raman_active": false, "kinetic_energy": "In 85%"}, {"frequency_cm-1": 203, "symmetry": "Eg", "relative_intensity": null, "raman_active": true, "kinetic_energy": "O 100%"}, {"frequency_cm-1": 222, "symmetry": "A2g", "relative_intensity": null, "raman_active": false, "kinetic_energy": "O 100%"}, {"frequency_cm-1": 248, "symmetry": "Eu (⊥ c)", "relative_intensity": 3, "raman_active": false, "kinetic_energy": "Co 68%, O 31%"}, {"frequency_cm-1": 279, "symmetry": "B1u", "relative_intensity": null, "raman_active": false, "kinetic_energy": "Co 72%, O 28%"}, {"frequency_cm-1": 287, "symmetry": "B2u", "relative_intensity": null, "raman_active": false, "kinetic_energy": "Co 52%, O 37%"}, {"frequency_cm-1": 300, "symmetry": "B2u", "relative_intensity": null, "raman_active": false, "kinetic_energy": "In 78%"}, {"frequency_cm-1": 303, "symmetry": "A2u (∥ c)", "relative_intensity": 0, "raman_active": false, "kinetic_energy": "O 56%, Co 43%"}, {"frequency_cm-1": 303, "symmetry": "Eu (⊥ c)", "relative_intensity": 0, "raman_active": false, "kinetic_energy": "O 52%, Co 45%"}, {"frequency_cm-1": 304, "symmetry": "A1u", "relative_intensity": null, "raman_active": false, "kinetic_energy": "Co 54%, O 39%"}, {"frequency_cm-1": 309, "symmetry": "Eg", "relative_intensity": null, "raman_active": true, "kinetic_energy": "O 100%"}, {"frequency_cm-1": 327, "symmetry": "B1g", "relative_intensity": null, "raman_active": true, "kinetic_energy": "O 100%"}, {"frequency_cm-1": 340, "symmetry": "B1u", "relative_intensity": null, "raman_active": false, "kinetic_energy": "O 78%, Co 22%"}, {"frequency_cm-1": 345, "symmetry": "B2g", "relative_intensity": null, "raman_active": true, "kinetic_energy": "O 100%"}, {"frequency_cm-1": 363, "symmetry": "B2u", "relative_intensity": null, "raman_active": false, "kinetic_energy": "Co 61%, In 21%, O 18%"}, {"frequency_cm-1": 368, "symmetry": "Eu (⊥ c)", "relative_intensity": 8, "raman_active": false, "kinetic_energy": "O 58%, Co 40%"}, {"frequency_cm-1": 371, "symmetry": "A2u (∥ c)", "relative_intensity": 2, "raman_active": false, "kinetic_energy": "O 58%, Co 40%"}, {"frequency_cm-1": 380, "symmetry": "A1g", "relative_intensity": null, "raman_active": true, "kinetic_energy": "O 100%"}, {"frequency_cm-1": 400, "symmetry": "Eu (⊥ c)", "relative_intensity": 5, "raman_active": false, "kinetic_energy": "O 72%, Co 27%"}, {"frequency_cm-1": 409, "symmetry": "B1g", "relative_intensity": null, "raman_active": true, "kinetic_energy": "O 100%"}, {"frequency_cm-1": 421, "symmetry": "Eg", "relative_intensity": null, "raman_active": true, "kinetic_energy": "O 100%"}, {"frequency_cm-1": 489, "symmetry": "A2g", "relative_intensity": null, "raman_active": false, "kinetic_energy": "O 100%", "motion": "stretches Co–O"}, {"frequency_cm-1": 494, "symmetry": "A2u (∥ c)", "relative_intensity": 54, "raman_active": false, "kinetic_energy": "O 63%, Co 31%", "motion": "stretches Co–O"}, {"frequency_cm-1": 518, "symmetry": "Eu (⊥ c)", "relative_intensity": 46, "raman_active": false, "kinetic_energy": "O 75%, Co 17%"}, {"frequency_cm-1": 524, "symmetry": "A1g", "relative_intensity": null, "raman_active": true, "kinetic_energy": "O 100%"}, {"frequency_cm-1": 529, "symmetry": "B2u", "relative_intensity": null, "raman_active": false, "kinetic_energy": "O 74%, Co 26%"}, {"frequency_cm-1": 561, "symmetry": "Eg", "relative_intensity": null, "raman_active": true, "kinetic_energy": "O 100%"}, {"frequency_cm-1": 573, "symmetry": "B2u", "relative_intensity": null, "raman_active": false, "kinetic_energy": "O 60%, Co 40%", "motion": "stretches Co–O"}, {"frequency_cm-1": 574, "symmetry": "B1g", "relative_intensity": null, "raman_active": true, "kinetic_energy": "O 100%"}, {"frequency_cm-1": 579, "symmetry": "A1u", "relative_intensity": null, "raman_active": false, "kinetic_energy": "O 59%, Co 41%", "motion": "stretches Co–O"}, {"frequency_cm-1": 579, "symmetry": "A2u (∥ c)", "relative_intensity": 9, "raman_active": false, "kinetic_energy": "O 86%", "motion": "stretches Co–O"}, {"frequency_cm-1": 587, "symmetry": "Eu (⊥ c)", "relative_intensity": 4, "raman_active": false, "kinetic_energy": "O 82%"}, {"frequency_cm-1": 598, "symmetry": "Eg", "relative_intensity": null, "raman_active": true, "kinetic_energy": "O 100%", "motion": "stretches Co–O"}, {"frequency_cm-1": 629, "symmetry": "A2u (∥ c)", "relative_intensity": 41, "raman_active": false, "kinetic_energy": "O 86%", "motion": "stretches Co–O"}, {"frequency_cm-1": 639, "symmetry": "Eu (⊥ c)", "relative_intensity": 100, "raman_active": false, "kinetic_energy": "O 82%, Co 18%", "motion": "stretches Co–O"}, {"frequency_cm-1": 686, "symmetry": "Eu (⊥ c)", "relative_intensity": 3, "raman_active": false, "kinetic_energy": "O 95%", "motion": "stretches Co–O"}, {"frequency_cm-1": 704, "symmetry": "Eg", "relative_intensity": null, "raman_active": true, "kinetic_energy": "O 100%", "motion": "stretches Co–O"}, {"frequency_cm-1": 710, "symmetry": "B1u", "relative_intensity": null, "raman_active": false, "kinetic_energy": "O 94%", "motion": "stretches Co–O"}, {"frequency_cm-1": 726, "symmetry": "B1g", "relative_intensity": null, "raman_active": true, "kinetic_energy": "O 100%", "motion": "stretches Co–O"}]}, "ground_state": {"method": "r²SCAN+U", "program": "dft", "energy_above_hull_meV_per_atom": 73, "magnetic_order": "antiferromagnetic"}, "notes_on_the_results": {"notes": ["By symmetry, the optical modes are 2A1g + 4B1g + B2g + 6Eg, seen in Raman spectra alone; 7A2u + 11Eu, seen in infrared spectra alone; and 3A1u + 2A2g + 4B1u + 6B2u, seen in neither.", "The Born charges, as means over directions and each element's atoms, are 3.64 for Co, 3.52 for In and −2.05 for O. A line's dipole needn't follow from the mean Born charges, since their principal values run from 2.32 to 4.36 for Co and from −3.79 to −1.08 for O.", "The remaining notes are on the crystal's structure and ground state.", "The crystal's relaxation began in space group Fd-3m with 22 atoms in the primitive cell, and didn't keep that symmetry."]}, "run_times": {"this_property": ["r²SCAN+U finite-difference Γ-point phonons with their ground state (44 atoms, 64 k-points, spin-polarised): 26 min on 16 vCPUs (AMD EPYC).", "r²SCAN+U single point with Berry-phase polarisation, 20 runs (44 atoms, 144 k-points, spin-polarised): 26 s to 7.1 min each on 16 vCPUs, summing to 57 min.", "HSE06 single point (44 atoms, 36 k-points, spin-polarised): 67 min on 16 vCPUs (Intel Xeon).", "HSE06 DFPT permittivity and Born charges with their ground state (44 atoms, 36 k-points, further k-points of its own for the field's response, spin-polarised): 38 min on 32 vCPUs (Intel Xeon).", "Together these used 60 vCPU-hours."]}}